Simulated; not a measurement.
{"material": "amorphous Ga₂₀Ge₁₈S₆₂", "nominal_atomic_percent": {"Ga": 20.0, "Ge": 18.0, "S": 62.0}, "how_its_cells_were_made": "A learned potential (a NEP) cooled 6 melts of about 100 atoms (starting temperature 1200 K) at 0.7 K/ps, under 0.3 GPa, and another, PET-MAD, annealed them. VASP, in r²SCAN+rVV10 without spin, then relaxed each glass's atoms and volume at 0 K. The melts were cooled under a load, which was chosen to bring six trial glasses near their measured densities. So fast a quench leaves more disorder than a real glass has, and the composition may really crystallise or unmix.", "cell": "Number 5 of 6. One cell's values scatter about the glass's.", "atoms_in_the_cell": {"Ga": 20, "Ge": 18, "S": 62}, "structure": {"method": "A learned potential's quench, last relaxed in r²SCAN+rVV10 by our DFT code.", "cubic_cell_side_angstrom": 13.608, "positions_angstrom": {"Ga": [[4.51, 3.42, 8.55], [11.03, 0.73, 3.87], [3.22, 5.8, 1.47], [7.11, 6.36, 1.67], [8.06, 8.03, 4.66], [5.4, 1.12, 5.21], [12.95, 1.21, 11.31], [4.92, 2.43, 1.7], [1.95, 10.29, 13.49], [2.94, 11.59, 5.51], [6.34, 10.24, 8.91], [4.11, 13.17, 12.6], [10.36, 10.58, 4.77], [8.35, 3.7, 1.19], [3.51, 4.21, 5.09], [9.82, 0.99, 9.8], [0.27, 9.55, 6.53], [13.21, 12.91, 5.36], [7.96, 3.58, 8.32], [10.23, 8.47, 1.87]], "Ge": [[11.44, 4.2, 10.42], [5.41, 5.62, 12.64], [1.64, 7.17, 12.2], [0.86, 12.21, 8.45], [7.22, 11.71, 11.8], [9.67, 6.86, 7.98], [7.68, 0.19, 2.71], [0.7, 4.52, 4.22], [10.61, 12.14, 11.89], [3.44, 9.33, 7.31], [11.31, 3.98, 2.67], [12.39, 8.97, 12.8], [1.28, 4.07, 10.38], [11.58, 6.86, 4.91], [6.88, 0.41, 10.93], [4.28, 12.48, 2.35], [6.38, 5.86, 6.63], [6.77, 0.26, 8.48]], "S": [[11.15, 10.28, 2.72], [0.53, 2.93, 12.17], [7.72, 5.34, 13.25], [1.22, 13.35, 10.51], [5.02, 7.15, 1.01], [0.84, 10.99, 4.83], [13.28, 4.95, 9.18], [9.89, 12.39, 9.8], [13.23, 0.51, 3.51], [2.5, 2.68, 9.15], [7.37, 6.98, 8.25], [11.96, 10.5, 11.27], [4.19, 5.21, 7.06], [6.01, 7.11, 4.88], [3.59, 13.45, 4.36], [0.01, 9.81, 0.84], [1.27, 6.43, 0.63], [10.5, 7.97, 13.35], [3.02, 10.75, 1.95], [2.99, 11.62, 7.86], [4.73, 8.71, 8.93], [4.89, 1.25, 11.44], [1.83, 12.58, 12.37], [2.96, 8.95, 12.04], [8.54, 1.76, 11.49], [5.09, 3.02, 3.94], [3.56, 0.6, 1.13], [13.25, 7.51, 11.33], [10.54, 3.43, 0.71], [9.76, 13.49, 2.19], [8.4, 10.0, 5.61], [3.99, 3.93, 0.33], [13.5, 3.77, 2.33], [1.67, 3.01, 5.49], [13.08, 5.5, 5.8], [6.43, 11.96, 2.3], [8.02, 8.37, 2.36], [4.34, 9.87, 5.37], [7.76, 4.76, 3.03], [2.74, 5.69, 10.93], [2.58, 5.85, 3.74], [9.51, 6.33, 5.56], [8.65, 1.36, 7.8], [11.75, 0.18, 12.88], [6.29, 3.79, 9.82], [7.65, 9.86, 10.62], [10.03, 4.51, 8.42], [6.51, 11.91, 7.46], [1.73, 7.98, 7.16], [11.83, 1.94, 9.46], [7.01, 1.72, 1.07], [5.24, 11.25, 12.72], [10.48, 2.95, 4.43], [7.54, 0.64, 4.85], [10.93, 12.65, 5.69], [0.55, 0.34, 7.19], [7.34, 3.95, 6.2], [4.94, 1.28, 7.45], [8.89, 11.67, 13.28], [11.5, 6.48, 2.73], [11.79, 8.84, 5.94], [13.06, 10.6, 8.38]]}}, "density": {"method": "The volume that VASP's r²SCAN+rVV10 gave after the learned potential's quench.", "known_error": "It was about 4% under the measured density in 32 chalcogenide glasses and films.", "g_per_cm3": 3.09}, "thermal_conductivity": {"method": "Calculated by the harmonic theory of Allen and Feldman, in r²SCAN+rVV10 without spin, by our plane-wave PAW DFT code. That relaxed the cell's atoms again at its volume, to 0.003 eV/Å, and found its force constants by perturbation theory, at 420 eV and Γ. They were interpolated to 4×4×4 wavevectors, with the long-ranged forces of the Born charges. A mode's diffusivity sums its couplings to the others by the heat flux, and we gave that sum's delta function a Gaussian's standard deviation of 0.62 meV, which is four spacings of the lower half of the modes. The modes have Bose–Einstein statistics, and the structure is frozen at every temperature. Anharmonicity, the long free paths of sound waves, any electrons' heat and a film's interfaces are left out.", "known_error": "It usually reads low, and it failed its check on changes. For about 35 chalcogenide glasses and films at room temperature, it gave a median of about 0.75 of the measured value, and 0.6 to 1.15 for eight in ten. Most bulk selenides read about 0.7, as did Ge₂Sb₂Te₅, the best-measured film, while one laboratory's films and two Te-rich glasses mostly read high. It followed the changes among bulk Ge–Ga–Se glasses, but among like tellurides it did worse than assuming none. Other temperatures are unchecked, and many such glasses soften or crystallise below 600 K.", "at_300_k_w_per_m_k": 0.26, "along_x_y_and_z_at_300_k_w_per_m_k": [0.336, 0.253, 0.191], "by_temperature_w_per_m_k": {"100 K": 0.201, "150 K": 0.23, "200 K": 0.245, "250 K": 0.254, "300 K": 0.26, "400 K": 0.266, "500 K": 0.269, "600 K": 0.271}}, "dielectric_response": {"method": "Perturbation theory in r²SCAN+rVV10 by our DFT code, on one shifted k-point, with the ions' part from the harmonic modes at Γ. One soft mode can dominate that part in a cell.", "known_error": "These weren't checked against measurements, and defect levels in a quenched cell's gap can inflate them. In 99 chalcogenide cells the electronic constant was a median 6% above that of a method in VASP, and the static one 9%.", "electronic_dielectric_constant": 5.17, "static_dielectric_constant": 8.53, "mean_born_charges_e": {"Ga": 2.46, "Ge": 2.5, "S": -1.52}}, "run_times": ["r²SCAN+rVV10 relaxation, perturbation theory with a field and Allen–Feldman sums in our DFT code (100 atoms): 773 s on 16 vCPUs (AMD EPYC)."]}